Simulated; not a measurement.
{"material": "Pt₃Sn(111) on SrO(001) (rock salt structure)", "family": "metal films on oxides and halides", "design": {"metal": "Pt3Sn(111)", "substrate": "SrO(001)"}, "interface": "Pt₃Sn(111) on SrO(001) (rock salt structure)", "metal_structure": "L1₂", "model": "A clean film on a clean face, at 0 K. It is strained to a common cell with at least six of its atoms to a layer, and never to a smaller one or a multiple of that, even where the two lattices match, so it usually meets the face at many different sites. The work of adhesion is the work to part them, or twice the metal's surface energy if that is less. The contact angle follows from it by the Young–Dupré equation.", "method": "r²SCAN+rVV10 with PAW at 450 eV, in the DFT code. The learned potential PET-MAD searched for the face's reconstruction and the film's placing, and DFT relaxed the lowest that it found, with the ceramic's lower half held and the film's outer layers rigid. There is no dipole correction. Each material's crystal and surface energy, and an insulator's band edges, were calculated once beforehand, and aren't among this design's timed runs.", "check_against_measurements": {"summary": "The work of adhesion was compared with published wetting, mostly read at second hand (Harding 1970, Ogino 1973, Li 1992, Gladkikh 2015, and others). Nearly all is of liquid drops, whose works were divided by 0.78, the median ratio of the liquids' measured tensions to the calculated surface energies. On 46 pairs, changes were 0.73 J/m² off, against 0.84 for predicting none, but changes of substrate alone were no better than predicting none, and Fe, Co and Ni on silica came out about 1 J/m² too low. So the least change is supported only for a change of metal. A single contact angle, fitted to all pairs, does better, at 0.60. Pairs that reacted in the laboratory were left out, though some are allowed here, such as Ti on MgO. The angle was not scored, and the height and the barrier are unchecked. Three pairs that were found later, on Y₂O₃ and BaTiO₃, were missed by 0.4 to 0.6 J/m², and leave those figures nearly as they are. Only 16 of the listed crystals were compared, so the rest are unchecked, as are films of Sb, Bi and compounds.", "properties": {"work of adhesion": {"bar": "missed, with an error in a change of 0.73 J/m² where at most 0.45 was allowed, and 73% of signs right where 80% were needed", "least_change_taken_as_resolved": "0.8 J/m²"}}, "failed": {"a work of adhesion's change between two substrates": "an error in a change of 0.68 J/m², against a bar of 0.45 and 0.60 for predicting no change"}}, "known_limit": "The work to part is the strained film's, while the metal's surface energy is the unstrained one. The contact angle, the cap on the work of adhesion and any interface energy therefore mix the two, and may be biased where the strain changes the film's area by over 5%, as it does in this cell. The size of that bias wasn't calculated.", "warnings": ["To fit the cell, the film is strained by over 7% in one direction, far more than a thick film would hold. The work to part is that strained film's, while the metal's surface energy, which sets the contact angle and caps the work of adhesion, is the unstrained one.", "The film is perfectly ordered, and none of its elements is let gather at a face. Its contact angle is only formal."], "work_of_adhesion_J_per_m2": 1.23, "work_to_part_J_per_m2": 1.23, "work_to_part_before_sides_relax_J_per_m2": 1.99, "work_to_part_by_PET_MAD_J_per_m2": 0.82, "given_back_as_sides_relax_J_per_m2": {"film": 0.6, "ceramic": 0.16}, "contact_angle_degrees": 106, "metal_surface_energy_J_per_m2": 1.71, "ceramic_surface_energy_mean_of_both_faces_J_per_m2": 0.76, "first_layer_above_highest_ceramic_atom_angstrom": 2.59, "first_layer_to_nearest_ceramic_atom": {"Pt–O": {"least_angstrom": 2.22, "mean_angstrom": 3.2, "film_atoms": 6, "film_atoms_near_the_least": 2, "near_means_within_angstrom": 0.35}, "Pt–Sr": {"least_angstrom": 3.1, "mean_angstrom": 3.15, "film_atoms": 6, "film_atoms_near_the_least": 6, "near_means_within_angstrom": 0.35}, "Sn–O": {"least_angstrom": 2.18, "mean_angstrom": 2.92, "film_atoms": 2, "film_atoms_near_the_least": 1, "near_means_within_angstrom": 0.35}, "Sn–Sr": {"least_angstrom": 3.27, "mean_angstrom": 3.34, "film_atoms": 2, "film_atoms_near_the_least": 2, "near_means_within_angstrom": 0.35}}, "in_the_top_angstrom_of_a_cell_of_the_bare_face": "1 Sr and 1 O", "area_angstrom2": 52.8, "film_principal_strains": [0.0468, -0.0935], "angle_as_laid_between_film_shortest_in_plane_bond_and_face_shortest_repeat_degrees": 18.4, "k_mesh": [5, 3, 1], "electron_barrier_with_HSE06_edges_eV": 2.14, "ceramic_HSE06_gap_on_its_mesh_eV": 4.79, "barrier_range_over_the_middle_atoms_eV": 0.64, "barrier_definition": "The bulk's HSE06 conduction edge, lined up on the electrostatic potential at the slab's middle atoms, less the slab's r²SCAN+rVV10 Fermi level. The range is the span of those atoms' line-ups. That span is between single sites of a thin, relaxed slab, and isn't the mean's error. In 173 test designs the innermost atoms alone moved the mean by at most about 0.25 eV.", "bulk_HSE06_and_r2SCAN_edges_seconds_on_16_CPUs": 6, "crystals": ["Pt₃Sn is indexed in Pm-3m, with a = 4.010 Å, as DFT relaxed it. It started from the Crystallography Open Database's entry 1523555, which PET-MAD relaxed first."], "structure_relaxed_by_PET_MAD": {"cell_angstrom": [[3.635, 3.635, 0.0], [-7.269, 7.269, 0.0], [0.0, 0.0, 28.85]], "elements": ["O", "O", "O", "O", "Sr", "Sr", "Sr", "Sr", "O", "O", "O", "O", "Sr", "Sr", "Sr", "Sr", "O", "O", "O", "O", "Sr", "Sr", "Sr", "Sr", "O", "O", "O", "O", "Sr", "Sr", "Sr", "Sr", "Pt", "Pt", "Pt", "Pt", "Pt", "Pt", "Sn", "Sn", "Pt", "Pt", "Pt", "Pt", "Pt", "Pt", "Sn", "Sn", "Pt", "Pt", "Pt", "Pt", "Pt", "Pt", "Sn", "Sn", "Pt", "Pt", "Pt", "Pt", "Pt", "Pt", "Sn", "Sn"], "positions_angstrom": [[-1.817, 5.451, 5.555], [-1.817, 9.086, 5.555], [-5.452, 9.086, 5.555], [1.817, 5.451, 5.555], [-0.0, 7.269, 5.5], [-3.635, 7.269, 5.5], [-3.635, 10.904, 5.5], [-0.0, 3.634, 5.5], [-3.635, 3.635, 8.036], [-3.635, 7.27, 8.036], [0.0, 0.0, 8.036], [0.0, 3.635, 8.036], [-1.817, 5.452, 8.036], [-5.452, 5.452, 8.036], [1.817, 1.817, 8.036], [-1.817, 1.817, 8.036], [-1.829, 5.494, 10.661], [-5.466, 5.443, 10.696], [1.856, 1.796, 10.665], [-1.802, 1.846, 10.605], [-3.63, 3.656, 10.64], [-3.649, 7.258, 10.665], [0.006, 0.007, 10.644], [0.018, 3.648, 10.561], [-3.609, 3.682, 13.264], [-3.672, 7.186, 13.376], [-7.263, 7.294, 13.214], [0.053, 3.68, 12.943], [-1.664, 5.38, 13.304], [-5.519, 5.416, 13.251], [-5.539, 9.218, 13.33], [-1.805, 1.872, 13.132], [-1.537, 12.657, 16.462], [-7.18, 14.98, 15.486], [-4.613, 13.943, 15.902], [-9.462, 16.298, 16.371], [-3.696, 11.203, 15.383], [-5.154, 16.617, 16.483], [-6.14, 11.799, 16.342], [-7.359, 17.877, 15.554], [-3.829, 12.005, 17.896], [-5.933, 17.967, 18.738], [-7.141, 13.034, 18.704], [-1.37, 10.838, 18.564], [-2.382, 14.136, 18.763], [-7.322, 15.714, 18.065], [-5.027, 14.513, 18.546], [-3.55, 9.439, 18.678], [-3.631, 15.205, 21.035], [-9.083, 17.022, 21.035], [-4.54, 10.661, 21.035], [-6.357, 16.113, 21.035], [-5.449, 13.387, 21.035], [-7.266, 18.84, 21.035], [-2.722, 12.479, 21.035], [-8.174, 14.296, 21.035], [-1.208, 12.782, 23.35], [-6.66, 14.599, 23.35], [-3.934, 13.69, 23.35], [-9.386, 15.508, 23.35], [-3.025, 10.964, 23.35], [-4.843, 16.416, 23.35], [-5.751, 11.873, 23.35], [-7.569, 17.325, 23.35]]}, "structure_relaxed_by_DFT": {"cell_angstrom": [[3.635, 3.635, 0.0], [-7.269, 7.269, 0.0], [0.0, 0.0, 28.85]], "elements": ["O", "O", "O", "O", "Sr", "Sr", "Sr", "Sr", "O", "O", "O", "O", "Sr", "Sr", "Sr", "Sr", "O", "O", "O", "O", "Sr", "Sr", "Sr", "Sr", "O", "O", "O", "O", "Sr", "Sr", "Sr", "Sr", "Pt", "Pt", "Pt", "Pt", "Pt", "Pt", "Sn", "Sn", "Pt", "Pt", "Pt", "Pt", "Pt", "Pt", "Sn", "Sn", "Pt", "Pt", "Pt", "Pt", "Pt", "Pt", "Sn", "Sn", "Pt", "Pt", "Pt", "Pt", "Pt", "Pt", "Sn", "Sn"], "positions_angstrom": [[-1.817, 5.451, 5.555], [-1.817, 9.086, 5.555], [-5.452, 9.086, 5.555], [1.817, 5.451, 5.555], [-0.0, 7.269, 5.5], [-3.635, 7.269, 5.5], [-3.635, 10.904, 5.5], [-0.0, 3.634, 5.5], [-3.635, 3.635, 8.036], [-3.635, 7.27, 8.036], [0.0, 0.0, 8.036], [0.0, 3.635, 8.036], [-1.817, 5.452, 8.036], [-5.452, 5.452, 8.036], [1.817, 1.817, 8.036], [-1.817, 1.817, 8.036], [-1.832, 5.478, 10.668], [-5.472, 5.423, 10.693], [1.855, 1.784, 10.675], [-1.802, 1.83, 10.604], [-3.63, 3.638, 10.629], [-3.653, 7.24, 10.646], [0.006, -0.003, 10.63], [0.018, 3.635, 10.548], [-3.613, 3.651, 13.218], [-3.702, 7.151, 13.38], [-7.254, 7.265, 13.185], [0.054, 3.66, 12.925], [-1.677, 5.354, 13.275], [-5.532, 5.369, 13.226], [-5.525, 9.194, 13.299], [-1.801, 1.846, 13.112], [-1.493, 12.662, 16.434], [-7.17, 14.928, 15.476], [-4.562, 13.916, 15.846], [-9.496, 16.166, 16.325], [-3.632, 11.21, 15.382], [-5.164, 16.58, 16.458], [-6.126, 11.818, 16.312], [-7.422, 17.79, 15.541], [-3.746, 11.984, 17.882], [-5.928, 17.904, 18.704], [-7.142, 13.016, 18.666], [-1.353, 10.774, 18.468], [-2.331, 14.163, 18.711], [-7.314, 15.662, 18.044], [-4.998, 14.455, 18.494], [-3.523, 9.386, 18.676], [-3.652, 15.236, 20.996], [-9.105, 17.054, 20.996], [-4.561, 10.693, 20.996], [-6.378, 16.145, 20.996], [-5.47, 13.419, 20.996], [-7.287, 18.871, 20.996], [-2.744, 12.51, 20.996], [-8.196, 14.328, 20.996], [-1.229, 12.813, 23.31], [-6.682, 14.631, 23.31], [-3.955, 13.722, 23.311], [-9.408, 15.539, 23.311], [-3.047, 10.996, 23.311], [-4.864, 16.448, 23.311], [-5.773, 11.905, 23.311], [-7.59, 17.357, 23.311]]}, "notes_on_the_results": {"warnings": ["The ceramic's top, from which the height is taken, is at its highest O, and 0.22 Å above the bare face's. Of the atoms in its outer 1 Å, 2 of 4 O have risen by 0.12 to 0.28 Å, 2 of 4 Sr have risen by 0.11 to 0.14 Å and 1 of 4 O has sunk by 0.17 Å. The rest have kept their heights within 0.1 Å."]}, "run_times": ["search of a film's placings with PET-MAD (64 atoms): 87 s on 16 vCPUs (AMD EPYC).", "r²SCAN+rVV10 relaxation of a slab, 5 runs (32 to 64 atoms): 40 to 786 s each on 16 vCPUs (AMD EPYC, Intel Xeon).", "r²SCAN+rVV10 levels of a slab (64 atoms): 52 s on 16 vCPUs (Intel Xeon)."]}